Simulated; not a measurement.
{"formula": "WS2", "space_group": "P6_3/mmc", "property": "point defect", "of": {"defect": "Ti on W's site"}, "method": {"name": "r²SCAN+rVV10 supercell at one k-point, searched from several starting structures in PBEsol, corrected for its size, and set against HSE06's band edges, with the energies of the states that are stable or nearly so from a larger supercell of 114 atoms", "program": "VASP 6.6.1, with our DFT code for the band edges and the permittivity, and pydefect 0.10.1 for the correction", "known_error": "Twenty-nine levels of Ti to Cu, nearly all in tetrahedral semiconductors, were 0.2 eV from measured ones on average, but both in gaps of over 3.5 eV were 0.8 too high; formation energies were 0.5 eV off for Schottky and Frenkel pairs, nearly all in halides, and a like calculation of neutral oxygen vacancies was 0.8 eV off; those tests had no larger supercell. This method failed a later check on 3d metals on a host atom's site, though it would have passed without the cases in Ge. It missed 8 of 35 measured levels, and we allowed at most a fifth. With each missed one put at a band edge, it was off by 19% of the gap on average, and a guess of mid-gap by 23%. That leaves out 10 more, which it hadn't been run for. Of the 19 in hosts other than Ge it missed 1, and was off by 10%, against that guess's 24%."}, "notes": ["Charges from +2 to −2 were calculated, in a supercell of 54 atoms whose images lie 9.5 Å apart. There, at one mean-value k-point, away from Γ, VASP relaxed 20 defect structures with PBEsol, and then, with r²SCAN+rVV10, the best at each charge that the defect held. A relaxation stops, often at its first step in the second functional, once it is predicted to gain under 4 meV more in the first or 8 meV in the second, and that gain is counted. One that runs out of steps may have up to 50 meV left. The size correction (after Kumagai and Oba) uses a static permittivity of 5.4 to 13.3 by axis.", "Where Ti has a partly filled d or f shell, its levels are less sure, since r²SCAN misplaces such a shell.", "The remaining notes are on the crystal's structure and ground state.", "The gap in r²SCAN+rVV10 is typically 20 to 30% too narrow, by our tests."], "caution": "Some of these results are doubtful; see the notes after them.", "values": {"host_band_gap_eV": 1.58, "stable_charges": [0, -1, -2], "transition_levels": [{"charges": "0/-1", "above_valence_band_eV": 0.34, "below_conduction_band_eV": 1.23}, {"charges": "-1/-2", "above_valence_band_eV": 0.85, "below_conduction_band_eV": 0.73}], "formation_energy_with_fermi_level_at_valence_band_top_eV": {"+1": 1.69, "0": 0.96, "-1": 1.3, "-2": 2.15}, "formation_energy_with_fermi_level_in_mid_gap_eV": 0.52, "growth_for_these_energies": {"favours_the_defect": "most", "chemical_potentials_from_elements_at_0_K_eV": {"Ti": -3.1, "W": -1.31}, "in_equilibrium_with": ["solid TiS₂ from the Materials Project"]}, "unpaired_electrons": {"0": 0, "-1": 1, "-2": 0}, "capture_of_a_carrier": {"charge_before": -2, "captures": "hole", "zero_phonon_line_eV": 0.85, "relaxation_energy_eV": 0.01, "mean_phonon_energy_meV": null, "huang_rhys_factor": null, "classical_barrier_to_nonradiative_capture_eV": null, "emission_peak_if_radiative_eV": 0.83, "emission_width_at_300_K_eV": 0.06}}, "structure": {"cell": {"a": 3.17, "c": 12.492}, "sites": [["W", "2c", "1/3", "2/3", 0.25], ["S", "4f", "1/3", "2/3", 0.6249]], "relaxed_in": "r²SCAN+rVV10", "starting_structure": "a measured one from the Crystallography Open Database"}, "ground_state": {"method": "r²SCAN+rVV10", "program": "our DFT code", "energy_above_hull_meV_per_atom": 0, "magnetic_order": "none"}, "notes_on_the_results": {"notes": ["Aligned by the mean electrostatic potential, HSE06's valence-band top lies 0.23 eV below r²SCAN+rVV10's, and its conduction-band bottom 0.20 eV above r²SCAN+rVV10's, whose gap is 1.15 eV with the supercell's settings. These values leave out spin–orbit coupling, which narrows the ground state's gap by 0.05 eV. Unless it is said below, a deep level stays put while those edges move, so its depth changes by that edge's shift.", "With r²SCAN+rVV10, VASP also relaxed the states that are stable or nearly so in a larger supercell, of 114 atoms whose images lie 13.8 Å apart, and corrected them likewise. That changed their energies by −0.04 eV at 0, −0.06 eV at −1 and −0.12 eV at −2. The results include those changes, while the structures, the relaxation that follows a capture and any other state's energy are the first cell's. Counting from the valence-band top, the first cell alone gave (0/−1) at 0.36 eV; (−1/−2) at 0.90 eV.", "At a charge of 0, it has 6 S at 2.38 to 2.41 Å, where W had 6 S at 2.41 Å. At a charge of −1, with one unpaired electron and 78% of the atoms' spin on one Ti and six W, it has 6 S at 2.40 Å, where W had 6 S at 2.41 Å. At a charge of −2, it has 6 S at 2.40 Å, where W had 6 S at 2.41 Å.", "At a charge of −2 the defect can capture a hole from the valence-band top, which frees 0.85 eV. The atoms then move, by 1.0 amu^½ Å in mass-weighted distance, and give 0.01 eV to phonons, so the emission peaks at 0.83 eV. They relax too little within the cell for the phonons' energy to be told from noise, but by a classical estimate the band is 0.06 eV wide at half its height at 300 K. As it came, that energy is 42 meV, for a Huang–Rhys factor of 0.3, which is only for information. The two states' parabolas cross 14.2 eV up, which is the classical barrier to capture without light. Any error in HSE06's gap passes into these energies. This isn't the light of a transition within Ti's own d or f shells, which wasn't calculated. With so little relaxation the barrier can't be told from noise either. In our tests in GaN, this method's emission peaks were 0.15 to 0.9 eV too low.", "These numbers aren't settled, and are only for information. With the Fermi level at the valence-band top, the formation energy came out at 2.52 eV at a charge of +2.", "With the Fermi level less than 0.50 eV below the conduction-band bottom its energy is below zero, so it would form until it had pushed the Fermi level back.", "At a charge of +1, where it isn't stable, the last carriers may be the band's own, which only so small a cell holds near the defect. Each charge's spin was chosen at a k-point that splits degenerate levels, and in PBEsol unless another came close there, so a higher one may be the true one. An electron that might trap itself beside it wasn't sought. Only the nearest neighbours are listed, so longer bonds may be left out.", "The functionals r²SCAN+rVV10 and HSE06 agree that this defect can turn negative (an acceptor level), and that it is stable at a charge of 0, −1 and −2. A level counts here however deep it is, and needn't dope the crystal. Of the levels that can be compared, (0/−1) differs most: r²SCAN+rVV10 and HSE06 put it 22% and 19% of the way up their gaps, and differ by 3% of the gap. These results aren't independent: the hybrid starts from r²SCAN+rVV10's structures and spins and tries no other charge, and r²SCAN+rVV10 takes HSE06's band edges. The defect wasn't calculated in DD-RSH-CAM.", "Across a series of dopants on W's site in this crystal, r²SCAN+rVV10, HSE06 and DD-RSH-CAM agree on the trend of the levels that all three give as values. Among 7 dopants, 22 pairs of those levels have the same charges and lie at least 5% of the gap apart in some functional, and all three put 22 of these pairs in the same order. That leaves out any level that one of them doesn't settle, on which they may agree less. On whether a dopant can turn positive, negative, both or neither anywhere in the gap, they agree for 7 of the 7 whose stable charges all three give."]}, "run_times": {"this_property": ["Our DFT code, r²SCAN single point, 2 runs (6 atoms): 5 s (98 k-points) and 5 s (432 k-points) on 4 vCPUs (AMD EPYC).", "Our DFT code, r²SCAN single point with band energies, 4 runs (6 atoms): from 4 s (98 k-points, bands at 7 k-points) to 5 s (98 k-points, bands at 21 k-points) on 4 vCPUs (AMD EPYC), summing to 18 s.", "Our DFT code, HSE06 single point with band energies (6 atoms, 243 k-points, bands at 4 k-points): 33 s on 16 vCPUs (AMD EPYC).", "Our DFT code, r²SCAN DFPT Γ-point phonons, permittivity and Born charges with their ground state (6 atoms, 243 k-points, further k-points of its own for the field's response): 18 s on 16 vCPUs (AMD EPYC).", "pydefect, finite-size charge corrections, 24 runs: 2 to 3 s each on 4 vCPUs, summing to 49 s.", "Its runs, timed or not, include those on the perfect crystal, and any on an element, but not those behind its hull of competing phases."]}}